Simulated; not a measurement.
{"formula": "ZnSO4·7H2O", "space_group": "P2_12_12_1", "property": "relaxed structure and ground state", "method": {"name": "HSEsol", "program": "dft", "in_general": "The crystal is relaxed with density functional theory in a plane-wave PAW code, using HSEsol, a hybrid of PBEsol with a quarter of exact exchange at short range, with spin. DFT starts from a learned potential's guess (PET-MAD or PET-OMat) where that lies near the starting structure, and from the starting structure too where the guess goes far. A few collinear magnetic orders are tried wherever a moment survives, and the relaxation keeps the starting symmetry unless such an order lowers it. All this is at 0 K, for perfectly ordered crystals, without zero-point energy, spin–orbit coupling, a Hubbard U or long-range dispersion forces. Here r²SCAN relaxes each crystal first and searches its magnetic orders. HSEsol then relaxes it again on a coarser k-mesh, and its energy is corrected to the usual mesh by the change that r²SCAN shows between the two. In HSE06, where we tested it, that leaves an error of about 2 meV per atom in an insulator, and up to 20 in a metal. Where both functionals give a crystal no moments and a gap of over 0.15 eV, and r²SCAN shows that the coarser mesh displaces its structure, that is corrected in the same way.", "caveats": ["HSEsol keeps HSE06's screening length, which HSE06's authors chose partly by its agreement with 13 solids' measured band gaps, and this crystal may have been among them."]}, "values": {"volume_Å3_per_atom": 8.65, "density_g_per_cm3": 2.05, "formation_energy_eV_per_atom": -1.246, "band_gap_eV": 6.95, "least_direct_gap_eV": 6.95, "magnetic_order": "none"}, "structure": {"cell": {"a": 6.654, "b": 11.781, "c": 11.912}, "sites": [["Zn", "4a", 0.0373, 0.0833, 0.3948], ["H", "4a", -0.0181, 0.5144, 0.3677], ["H", "4a", 0.0218, 0.8973, 0.5282], ["H", "4a", 0.0303, 0.6368, 0.8894], ["H", "4a", 0.043, 0.5627, 0.4853], ["H", "4a", 0.1005, 0.2688, 0.2769], ["H", "4a", 0.1353, 0.767, 0.1982], ["H", "4a", 0.0988, 0.9026, -0.0027], ["H", "4a", 0.2334, 0.5835, 0.9407], ["H", "4a", 0.1718, 0.7766, 0.9653], ["H", "4a", 0.2031, 0.8825, 0.4453], ["H", "4a", 0.1879, 0.4198, 0.7261], ["H", "4a", 0.1987, 0.918, 0.7235], ["H", "4a", 0.2438, 0.5445, 0.6842], ["H", "4a", 0.256, 0.9541, 0.2457], ["S", "4a", 0.0008, 0.2188, 0.8214], ["O", "4a", -0.0036, 0.2423, 0.329], ["O", "4a", 0.0129, 0.3439, 0.8238], ["O", "4a", 0.0565, 0.4964, 0.4364], ["O", "4a", 0.0678, 0.1714, 0.9284], ["O", "4a", 0.074, 0.9219, 0.4559], ["O", "4a", 0.1145, 0.6314, 0.9565], ["O", "4a", 0.1316, 0.1755, 0.7295], ["O", "4a", 0.2063, 0.6832, 0.7015], ["O", "4a", 0.1919, 0.0295, 0.2435], ["O", "4a", 0.1982, 0.8576, 0.9554], ["O", "4a", 0.2358, 0.5372, 0.1708]], "relaxed_in": "HSEsol", "starting_structure": "a measured one from the Crystallography Open Database", "before_relaxation": {"space_group": "P2_12_12_1", "cell": {"a": 6.772, "b": 11.728, "c": 11.973}, "sites": [["Zn", "4a", 0.0399, 0.0777, 0.3939], ["H", "4a", 0.015, 0.518, 0.374], ["H", "4a", 0.026, 0.885, 0.496], ["H", "4a", 0.038, 0.631, 0.903], ["H", "4a", 0.06, 0.568, 0.475], ["H", "4a", 0.085, 0.254, 0.271], ["H", "4a", 0.092, 0.754, 0.193], ["H", "4a", 0.122, 0.904, 0.005], ["H", "4a", 0.176, 0.585, 0.945], ["H", "4a", 0.186, 0.81, 0.965], ["H", "4a", 0.197, 0.871, 0.432], ["H", "4a", 0.21, 0.436, 0.714], ["H", "4a", 0.216, 0.912, 0.724], ["H", "4a", 0.238, 0.542, 0.695], ["H", "4a", 0.246, 0.964, 0.25], ["S", "4a", 0.0092, 0.2266, 0.817], ["O", "4a", 0.0047, 0.2392, 0.3293], ["O", "4a", 0.0171, 0.3511, 0.814], ["O", "4a", 0.0657, 0.5097, 0.4376], ["O", "4a", 0.0737, 0.1851, 0.9247], ["O", "4a", 0.0737, 0.9147, 0.4512], ["O", "4a", 0.1091, 0.627, 0.96], ["O", "4a", 0.1369, 0.1803, 0.7287], ["O", "4a", 0.1924, 0.6886, 0.7047], ["O", "4a", 0.1939, 0.0288, 0.2485], ["O", "4a", 0.2032, 0.8642, 0.964], ["O", "4a", 0.2269, 0.5318, 0.1726]]}}, "measured": ["The calculation began from the structure of COD 9017540 (Anderson et al., Mineralogical Magazine, 2005)."], "notes_on_the_results": {"notes": ["Relaxed ZnSO₄·7H₂O: space group P2_12_12_1, 108 atoms in the primitive cell, 8.65 Å³ per atom, 2.05 g/cm³", "Neighbours: Zn has 6 O at 2.03 to 2.17 Å [ZnO₆ octahedron, angles 86 to 95°]. H1, H2, H3, H4, H9, H11 and H12 have 1 O at 0.97 to 0.98 Å, and face 1 O at 1.75 to 1.89 Å (O–H···O 161 to 173°). H5, H6, H7, H8, H10, H13 and H14 have 1 O at 0.98 to 0.99 Å, and face 1 O at 1.66 to 1.73 Å (O–H···O 171 to 178°). S has 4 O at 1.46 to 1.49 Å. O1, O5, O6, O9, O10 and O11 have 2 H at 0.97 to 0.99 Å (105 to 110° apart) and 1 Zn at 2.03 to 2.17 Å. O2, O4, O7 and O8 have 1 S at 1.46 to 1.49 Å. O3 has 2 H at 0.98 Å (106° apart).", "The strongest bonds, judged by their lengths, form separate ZnO₆H₁₂, SO₄ and H₂O groups, and the shortest contact between those is H–O at 1.66 Å. Between atoms other than H it is O–O at 2.64 Å.", "DFT ends in this structure both from the starting structure and from a learned potential's guess. Those two relaxations were in r²SCAN, from whose result HSEsol went on.", "Formation energy: −1.246 eV per atom, from hcp Zn (space group P6_3/mmc), H₂ molecules, orthorhombic S₈ (space group Fddd) and O₂ molecules.", "Magnetism: no moments.", "r²SCAN had relaxed the crystal to 8.80 Å³ per atom.", "Band gap (HSEsol): 6.95 eV, direct, at Γ. On this structure r²SCAN's gap is 5.65 eV, and direct."]}, "run_times": {"this_calculation": ["The learned potential PET-MAD, first guess at the structure, which DFT may not use (108 atoms): 69 s on 4 vCPUs (Intel Xeon).", "r²SCAN single point, 3 runs (108 atoms): from 26 s to 41 s (both of those: 12 k-points, spin-polarised) on 16 vCPUs, summing to 1.7 min.", "r²SCAN single point (108 atoms, 4 k-points): 20 s on 4 vCPUs (AMD EPYC).", "r²SCAN relaxation, 4 runs (108 atoms): from 20 s (12 k-points, 3 steps) to 58 s (12 k-points, 8 steps) on 16 vCPUs, summing to 2.8 min.", "HSEsol relaxation (108 atoms, 4 k-points, 8 steps): 21 min on 32 vCPUs (AMD EPYC).", "r²SCAN single point with band energies, 2 runs (108 atoms, 12 k-points): 20 s (bands at 4 k-points) and 53 s (bands at 45 k-points) on 16 vCPUs (Intel Xeon).", "HSEsol single point (108 atoms, 8 k-points): 2.7 min on 32 vCPUs (AMD EPYC).", "Together these used 14 vCPU-hours."]}}